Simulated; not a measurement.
{"formula": "Ba2Pd4GaSb3", "space_group": "P-4m2", "property": "orbital make-up of the electronic states", "method": {"name": "r²SCAN, with Löwdin's projections of the states", "program": "our DFT code", "known_error": "In our tests on 61 crystals, our DFT code and VASP agreed within 0.05 eV on a centre and 1 point on a share nine times in ten, but another choice of orbitals often changes a share by 10 to 60% of itself, and typically moves a centre by 0.1 eV, or by 0.3 for an early metal's d and 0.7 for a metal's p."}, "notes": ["Our DFT code projects the states on free atoms' orbitals, made orthogonal by Löwdin's method, and our own script averages over energy, so counts and shares are approximate.", "A shell's centre is the mean energy of the middle 80% of its filled states, over all its element's atoms, and its marks are the means around their 10% and 90% points. Its count includes its share of the bonds, so a formally empty shell has one too.", "Energies are from the Fermi level, and states are counted down to −12 eV, or −17 for Ba 5p, Ga 4s, Ga 4p, Sb 5s and Sb 5p. A shell may have gaps between its marks, so its centre is a mean and needn't be a level. Weight in a distant band can pull a mark far out, and the centre too.", "Densities of states are of both spins, and are converged to about 5%, except beside narrow peaks and in dips. Those at the Fermi level are averaged over about 0.1 eV, so beside a steep edge they take in its tail.", "The rest of the states lies in shells that aren't named, such as most elements' outer s, or in no orbital, as between the atoms. Most metals' empty p shells aren't projected on, so their neighbours' counts and shares take in part of that weight.", "The empty d shell of Ba is projected on for the shares, and not for the counts.", "The d shell of Ba is wide enough to take in part of the neighbours' states, so its weight at the Fermi level can be too high.", "These states are calculated without spin–orbit coupling, which would split Ba 5p and Sb 5p."], "structure": {"cell": {"a": 4.704, "c": 10.718}, "sites": [["Ba", "2g", 0, 0.5, 0.2499], ["Pd", "1a", 0, 0, 0], ["Pd", "1b", 0.5, 0.5, 0], ["Pd", "2g", 0, 0.5, 0.6183], ["Ga", "1c", 0.5, 0.5, 0.5], ["Sb", "1d", 0, 0, 0.5], ["Sb", "2g", 0, 0.5, 0.8745]], "relaxed_in": "r²SCAN", "starting_structure": "a calculated one from the Alexandria database"}, "values": {"filled_shells": {"Ba 5p": {"electrons_per_atom": 6.0, "centre_eV": -13.39, "lower_mark_eV": -13.6, "upper_mark_eV": -12.4}, "Pd 4d": {"electrons_per_atom": 9.4, "centre_eV": -3.14, "lower_mark_eV": -4.4, "upper_mark_eV": -1.7}, "Ga 4s": {"electrons_per_atom": 1.5, "centre_eV": -5.96, "lower_mark_eV": -7.6, "upper_mark_eV": -1.3}, "Ga 4p": {"electrons_per_atom": 2.1, "centre_eV": null, "lower_mark_eV": null, "upper_mark_eV": -0.2}, "Sb 5s": {"electrons_per_atom": 1.6, "centre_eV": -9.61, "lower_mark_eV": -10.5, "upper_mark_eV": -4.5}, "Sb 5p": {"electrons_per_atom": 3.7, "centre_eV": -3.02, "lower_mark_eV": -5.1, "upper_mark_eV": -0.5}}, "states_at_the_fermi_level_per_eV_per_atom": 0.56, "mean_states_per_eV_per_atom_in_ranges_from_the_fermi_level": {"−1.5 to 0 eV": 0.58, "−0.3 to 0 eV": 0.58, "0 to 0.3 eV": 0.49, "0 to 1.5 eV": 0.37}, "shares_at_the_fermi_level_percent": {"Sb 5p": 32, "Pd 4d": 25, "Ba 5d": 19, "Ga 4p": 13, "Ga 4s": 3, "Sb 5s": 2, "the rest": 6}, "states_at_the_fermi_level_per_eV_per_atom_of_its_element": {"Ba 5d": 0.54, "Pd 4d": 0.34, "Ga 4s": 0.15, "Ga 4p": 0.71, "Sb 5s": 0.046, "Sb 5p": 0.6}}, "ground_state": {"method": "r²SCAN", "program": "our DFT code", "energy_above_hull_meV_per_atom": 36, "magnetic_order": "none"}, "notes_on_the_results": {"notes": ["Part of Ga 4p lies far down, among the s bands, which pull its lower mark down to −8.2 eV, and can pull its centre too, which comes out at −2.72 eV, so neither is given as a value.", "Within 1.5 eV of the Fermi level the density of states, per eV and atom and averaged over about 0.1 eV, is highest (0.72) at −1.00 eV. Within 1.5 eV of the Fermi level it is lowest (0.23) at +1.15 eV."]}, "run_times": {"this_property": ["Our DFT code, r²SCAN single point with density of states, 2 runs (10 atoms, 256 k-points, 1,176-point k-mesh for the density of states): 29 to 54 s each on 16 vCPUs (AMD EPYC).", "Of these, the runs added for the analysis of the shells (methods run: r²SCAN) used 14 vCPU-minutes.", "Of these, the runs added for the analysis of the Fermi level (methods run: r²SCAN) used 7.7 vCPU-minutes.", "A calculation may also rest on runs that weren't added for it."]}}